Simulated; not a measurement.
{"formula": "La2MgH8", "space_group": "Immm", "property": "band gap", "method": {"name": "HSE06, without phonons or spin–orbit coupling, but for the values that name the coupling", "program": "dft", "known_error": "In our tests on 150 semiconductors to which it gave 1 to 4 eV, HSE06 missed the measured gap by 0.3 eV on average, and was up to about 1 eV too narrow in ionic ones."}, "notes": ["HSE06's band edges were sought on its k-mesh, at points where the ground state's bands lie at or near their edges, and where its own levels pointed to a narrower gap. So a place that symmetry doesn't fix is usually taken from those bands, and is only rough.", "Coordinates of k are in the reciprocal axes of the conventional cell."], "structure": {"cell": {"a": 4.007, "b": 5.032, "c": 11.618}, "sites": [["La", "4i", 0, 0, 0.3294], ["Mg", "2a", 0, 0, 0], ["H", "4h", 0, 0.2534, 0.5], ["H", "4j", 0.5, 0, 0.2059], ["H", "8l", 0, 0.2483, 0.1324]], "relaxed_in": "r²SCAN", "starting_structure": "a calculated one from the Alexandria database"}, "values": {"band_gap_eV": 2.15, "gap_type": "indirect", "valence_top_at": "Γ", "conduction_bottom_at": "near k = (0.33, 0, 1)", "least_direct_gap_eV": 3.08, "least_direct_gap_at": "Γ", "band_gap_with_spin_orbit_eV": 2.15}, "ground_state": {"method": "r²SCAN", "program": "dft", "energy_above_hull_meV_per_atom": 19, "band_gap_eV": 1.85, "magnetic_order": "none"}, "notes_on_the_results": {"notes": ["Spin–orbit coupling doesn't change the gap in r²SCAN on this structure, and so is taken not to change HSE06's."]}, "run_times": {"this_property": ["HSE06 single point with band energies (11 atoms, 72 k-points, bands at 6 k-points): 10 s on 16 vCPUs (AMD EPYC).", "r²SCAN+SOC single point with band energies (11 atoms, 72 k-points, with a search for the band edges over many further k-points): 7 s on 16 vCPUs (AMD EPYC).", "Together these used 4.5 vCPU-minutes.", "Of these, the runs added for a study of the band edges with spin–orbit coupling (methods run: r²SCAN+SOC) used 1.9 vCPU-minutes.", "A calculation may also rest on runs that weren't added for it."]}}